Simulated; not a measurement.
{"property": "hyperfine couplings of a paramagnetic defect, as ESR and ENDOR would see them", "host": "α-Al₂O₃", "formula": "Al2O3", "defect": "Ge on a site of Al next to Zr on a site of Al", "symbol": "Ge_Al–Zr_Al", "charge": -1, "spin_S": "1/2", "method": "Every coupling is calculated by DFT, and not measured, in the plane-wave PAW program VASP 6.6.1 (a patched build), with the tensors as in Szász, Hornos, Marsman and Gali (Phys. Rev. B 88, 075202). Each is under its method's name: the screened hybrid HSE06; DD-PBE0, an unscreened hybrid with a share of 1/ε∞ = 0.322 of exact exchange (with ε∞ from r²SCAN in our DFT code); the meta-GGA r²SCAN; or the GGA PBEsol. With less exact exchange a trapped carrier tends to spread further. The cell has 190 sites, on r²SCAN's lattice from our DFT code, with the Γ point alone, a cutoff of 400 eV and the PAW files Al_GW, Ge_d_GW, O and Zr_sv_GW. The starting structure and the spin came from an earlier search over sites, shapes and spins, in r²SCAN and HSE06 in our DFT code. HSE06 relaxed it at that spin, aiming at forces under 0.05 eV/Å. Each method was then made self-consistent at that one structure and spin, from HSE06's orbitals. The contact term includes VASP's perturbative term for the core's polarisation at O, which VASP finds with a GGA's potential in every method. It leaves out the frozen core's polarisation at Al, Ge and Zr. The calculation is scalar-relativistic, with no spin–orbit coupling, and so has no g shift and no orbital term. It has no vibrations either. Nuclear spins, moments and abundances are from EasySpin's table, after Stone (IAEA INDC(NDS)-0658 and 0650).", "lab_check": "For nuclei other than transition-metal guests' own, the method passed its check against 73 measured couplings of 45 centres: HSE06's median error in a coupling's size was 7%, with 65 within 30%. DD-PBE0's was 7%, r²SCAN's 10% and PBEsol's 19%. HSE06's median error in 16 measured quadrupole couplings' sizes was 8%, and 58 of 71 centres had the point group of their source's model. Signs weren't checked, and many of the measured values were read from abstracts or from others' tables. Another 8 measured centres have no finished calculation.", "known_error": "In tests in HSE06 on a few centres, the largest coupling of the atom with the most spin changed by up to 7% in a cell twice as large (5 centres, in SiC, AlN, Si₃N₄ and HfO₂), by up to 3% with a higher cutoff and finer grids (9 centres), and by under 1% when relaxed further (10). In the first two of those tests, weaker couplings changed by up to 11% and 6%. All of those were at the Γ point. For five more centres in smaller cells of InGaZnO₄, In₂O₃ and ZnO, three of them at a mean-value point, the higher cutoff and finer grids changed none by over 4%. In narrower gaps the spin reaches further, and the errors are larger: for Se⁺ in Si, in PBEsol, 512 sites on a mesh changed the nearest Si's coupling by about 20%, and a weaker one by over a factor of two. Each PAW file was tested on a few small radicals or free ions, against all-electron X2C in PySCF in the same functional, with the coupling's operator by our own code. Each isotope below has VASP's error in a for the worst test with s-like spin, and for the worst with pure p or d spin, whose a comes from polarisation alone, where there was such a test. Those errors are percentages of the all-electron HSE06 value, and a positive one lies on the side away from zero. With p or d spin, much of r²SCAN's and PBEsol's difference from HSE06 in a is this error in the core's treatment, so b and the atoms' spins compare the functionals more fairly. The field gradients weren't tested in that way. Quadrupole couplings of B, Zn, Ga, Ge and In may be somewhat off. Searching 61 defects again, with three times the random moves, found a lower state at 7 of their 183 stable charges (4%).", "definitions": "Couplings are for H = S·A·I, with the state's whole spin S, and include the sign of the isotope's magnetic moment. The isotropic part a is the contact term. The axial part b is half of the dipolar principal value of largest size, so an axial tensor has a + 2b along its axis and a − b across it. At g = 2, 28.0 MHz splits a line by 1 mT. Vzz is the electric field gradient's principal value of largest size, and η is |Vxx − Vyy|/|Vzz|. In the methods other than HSE06, b and Vzz are from the principal values whose axes lie nearest to HSE06's. An atom's spin is the net spin, in electrons, of all the space that is nearer to it than to any other atom, so a vacancy's is shared among its neighbours. The parts by angular momentum are those within its PAW sphere, which misses much of a diffuse orbital and can take in some of a neighbour's. Places are in Å from the defect's middle. They and the axes are in the Cartesian frame of the primitive cell below. A small v is a vacancy.", "notes": ["The quadrupole coupling of Al may be somewhat too small, through its PAW file.", "A small a of Zr is rough, and wasn't used in finding the point group. The couplings were calculated with VASP's fine grid doubled. "], "structure_in_HSE06": {"in_words": "One Ge lies 0.46 Å from a 6-fold site of Al, with 3 O at 2.00 to 2.01 Å. One Zr lies 0.43 Å from a 6-fold site of Al, with 6 O at 2.01 to 2.18 Å. Those two atoms are 2.68 Å apart.", "atoms_as_element_x_y_z_spin": ["Ge 0.00 0.00 -1.34 0.41", "Zr 0.00 0.00 1.34 0.19", "O -1.09 1.63 -1.74 0.07", "O 1.96 0.13 -1.74 0.07", "O -0.87 -1.76 -1.74 0.07", "O 0.91 -1.61 0.54 0.02", "O 0.94 1.59 0.54 0.02", "O -1.85 0.02 0.54 0.02", "O -1.01 -1.45 2.62 0.01", "O 1.76 -0.15 2.62 0.01", "O -0.75 1.60 2.62 0.01"]}, "spin_on_all_atoms_by_element": {"HSE06": {"Al": 0.02, "Ge": 0.41, "O": 0.38, "Zr": 0.19}, "DD-PBE0": {"Al": 0.01, "Ge": 0.41, "O": 0.38, "Zr": 0.19}, "r²SCAN": {"Al": 0.01, "Ge": 0.41, "O": 0.39, "Zr": 0.19}, "PBEsol": {"Al": 0.03, "Ge": 0.38, "O": 0.4, "Zr": 0.19}}, "isotopes": {"⁷³Ge": {"I": "9/2", "γ/2π_MHz/T": -1.49, "Q_barn": -0.19, "natural_abundance_percent": 7.73, "tests_on_radicals": {"with s-like spin": {"all_electron_a_in_HSE06_MHz": -209, "VASP's_error_percent": {"HSE06": -3, "r²SCAN": -4, "PBEsol": 0}}, "with pure p spin": {"all_electron_a_in_HSE06_MHz": -60.2, "VASP's_error_percent": {"HSE06": -12, "r²SCAN": -18, "PBEsol": 1}}, "VASP's_error_in_b_in_HSE06_percent": -1}}, "⁹¹Zr": {"I": "5/2", "γ/2π_MHz/T": -3.975, "Q_barn": -0.176, "natural_abundance_percent": 11.22, "tests_on_radicals": {"with pure d spin": {"all_electron_a_in_HSE06_MHz": 241, "VASP's_error_percent": {"HSE06": 16, "r²SCAN": 58}}, "with s-like spin": {"all_electron_a_in_HSE06_MHz": -255, "VASP's_error_percent": {"HSE06": -12, "r²SCAN": -9, "PBEsol": -10}}, "VASP's_error_in_b_in_HSE06_percent": 0}}, "¹⁷O": {"I": "5/2", "γ/2π_MHz/T": -5.774, "Q_barn": -0.0256, "natural_abundance_percent": 0.038, "tests_on_radicals": {"with s-like spin": {"all_electron_a_in_HSE06_MHz": -275, "VASP's_error_percent": {"HSE06": 3, "r²SCAN": 15, "PBEsol": 6}}, "with pure p spin": {"all_electron_a_in_HSE06_MHz": -58.8, "VASP's_error_percent": {"HSE06": 5, "r²SCAN": 69, "PBEsol": 19}}, "VASP's_error_in_b_in_HSE06_percent": 2}}, "²⁷Al": {"I": "5/2", "γ/2π_MHz/T": 11.103, "Q_barn": 0.1466, "natural_abundance_percent": 100.0, "tests_on_radicals": {"with s-like spin": {"all_electron_a_in_HSE06_MHz": 640, "VASP's_error_percent": {"HSE06": -1, "r²SCAN": -5, "PBEsol": 0}}, "with pure p spin": {"all_electron_a_in_HSE06_MHz": -118, "VASP's_error_percent": {"HSE06": 4, "r²SCAN": 11, "PBEsol": -4}}, "VASP's_error_in_b_in_HSE06_percent": 0}}}, "about_the_shells": "No symmetry was imposed on the runs. The approximate point group has those of the crystal's operations that keep the nearby atoms within 0.07 Å (0.2 Å in a flexible network, if its bonds match), and the main spins and their couplings within 15%, in HSE06 or on a mesh if one was run. Spins and tensors are averaged over it, since the supercell and its k-point often have less symmetry than the defect. Where they split like nuclei by more than that, the group found is too low. A shell is the nuclei of one element that lie about as far from the defect's middle and whose principal values match within about 5% of the largest, by symmetry or by chance. Its values are their mean, and its place, neighbours and axis are those of one of them. Only the defect's own atoms, those with the most spin and the most strongly coupled are given, and none that lies nearly as close to the defect's image in the next cell. The values are for one frozen structure, whose spin can be gathered on fewer atoms than ESR finds. A real centre that hops or tunnels between like distortions shows their average, and one on another of the host's sites may differ.", "approximate_point_group": "C3", "shells": [{"nucleus": "⁷³Ge", "count": 1, "role": "the defect's own and the one with the most spin in HSE06", "place_Å": "0.00 0.00 -1.34", "neighbours": "3 O at 2.00 to 2.01 Å", "spin_on_each_atom": {"HSE06": 0.409, "DD-PBE0": 0.415, "r²SCAN": 0.406, "PBEsol": 0.381}, "spin_in_its_sphere_in_HSE06": {"s": 0.062, "p": 0.229, "d": 0.003}, "isotropic_a_MHz": {"HSE06": -199, "DD-PBE0": -204, "r²SCAN": -197, "PBEsol": -180}, "axial_b_MHz": {"HSE06": -27.0, "DD-PBE0": -27.5, "r²SCAN": -27.2, "PBEsol": -25.5}, "principal_values_in_HSE06_MHz": [-253, -172, -172], "axis_of_b_in_HSE06": "0.00 0.00 1.00", "quadrupole_coupling_eQVzz/h_MHz": {"HSE06": 132, "DD-PBE0": 138, "r²SCAN": 132, "PBEsol": 113}, "η_in_HSE06": 0.0}, {"nucleus": "⁹¹Zr", "count": 1, "role": "the defect's own", "place_Å": "0.00 0.00 1.34", "from_the_nearest_atom_with_the_most_spin_Å": 2.68, "neighbours": "6 O at 2.01 to 2.18 Å", "spin_on_each_atom": {"HSE06": 0.191, "DD-PBE0": 0.188, "r²SCAN": 0.192, "PBEsol": 0.192}, "spin_in_its_sphere_in_HSE06": {"s": 0.023, "p": 0.002, "d": 0.139, "f": 0.001}, "isotropic_a_MHz": {"HSE06": -27.6, "DD-PBE0": -24.9, "r²SCAN": -32.1, "PBEsol": -25.2}, "axial_b_MHz": {"HSE06": -7.75, "DD-PBE0": -7.4, "r²SCAN": -7.04, "PBEsol": -9.05}, "principal_values_in_HSE06_MHz": [-43.1, -19.8, -19.8], "axis_of_b_in_HSE06": "0.00 0.00 1.00", "quadrupole_coupling_eQVzz/h_MHz": {"HSE06": -10.1, "DD-PBE0": -10.7, "r²SCAN": -9.99, "PBEsol": -7.77}, "η_in_HSE06": 0.0}, {"nucleus": "¹⁷O", "count": 3, "place_Å": "-1.09 1.63 -1.74", "from_the_nearest_atom_with_the_most_spin_Å": 2.0, "neighbours": "3 Al at 1.82 to 1.92 Å and 1 Ge at 2.00 Å", "spin_on_each_atom": {"HSE06": 0.067, "DD-PBE0": 0.068, "r²SCAN": 0.068, "PBEsol": 0.064}, "spin_in_its_sphere_in_HSE06": {"s": 0.006, "p": 0.046}, "isotropic_a_MHz": {"HSE06": -52.2, "DD-PBE0": -53.7, "r²SCAN": -55.0, "PBEsol": -48.1}, "core's_part_of_a_in_HSE06_MHz": 7.56, "axial_b_MHz": {"HSE06": -10.8, "DD-PBE0": -11.2, "r²SCAN": -11.1, "PBEsol": -9.51}, "principal_values_in_HSE06_MHz": [-73.8, -41.6, -41.1], "axis_of_b_in_HSE06": "-0.53 0.79 0.30", "quadrupole_coupling_eQVzz/h_MHz": {"HSE06": -1.93, "DD-PBE0": -1.95, "r²SCAN": -1.79, "PBEsol": -1.75}, "η_in_HSE06": 0.89}, {"nucleus": "¹⁷O", "count": 3, "place_Å": "0.93 -1.39 -3.87", "from_the_nearest_atom_with_the_most_spin_Å": 3.03, "neighbours": "4 Al at 1.86 to 1.98 Å", "spin_on_each_atom": {"HSE06": 0.027, "DD-PBE0": 0.028, "r²SCAN": 0.027, "PBEsol": 0.027}, "spin_in_its_sphere_in_HSE06": {"s": 0.002, "p": 0.009}, "isotropic_a_MHz": {"HSE06": -18.4, "DD-PBE0": -18.3, "r²SCAN": -19.4, "PBEsol": -20.1}, "core's_part_of_a_in_HSE06_MHz": 1.3, "axial_b_MHz": {"HSE06": -2.25, "DD-PBE0": -2.33, "r²SCAN": -2.5, "PBEsol": -2.07}, "principal_values_in_HSE06_MHz": [-22.9, -16.1, -16.1], "axis_of_b_in_HSE06": "-0.35 0.63 0.69", "quadrupole_coupling_eQVzz/h_MHz": {"HSE06": 2.25, "DD-PBE0": 2.26, "r²SCAN": 2.16, "PBEsol": 2.09}, "η_in_HSE06": 0.42}, {"nucleus": "²⁷Al", "count": 3, "place_Å": "-0.01 2.75 -5.22", "from_the_nearest_atom_with_the_most_spin_Å": 4.75, "neighbours": "6 O at 1.85 to 1.98 Å", "spin_on_each_atom": {"HSE06": 0.001, "DD-PBE0": 0.001, "r²SCAN": 0.001, "PBEsol": 0.002}, "isotropic_a_MHz": {"HSE06": 4.72, "DD-PBE0": 4.31, "r²SCAN": 4.94, "PBEsol": 7.14}, "axial_b_MHz": {"HSE06": 0.33, "DD-PBE0": 0.33, "r²SCAN": 0.33, "PBEsol": 0.32}, "principal_values_in_HSE06_MHz": [5.37, 4.41, 4.37], "axis_of_b_in_HSE06": "0.27 -0.64 0.72", "quadrupole_coupling_eQVzz/h_MHz": {"HSE06": 2.31, "DD-PBE0": 2.34, "r²SCAN": 2.19, "PBEsol": 2.19}, "η_in_HSE06": 0.34}, {"nucleus": "²⁷Al", "count": 3, "place_Å": "-2.46 1.42 -0.40", "from_the_nearest_atom_with_the_most_spin_Å": 2.99, "neighbours": "6 O at 1.79 to 1.99 Å", "spin_on_each_atom": {"HSE06": 0.001, "DD-PBE0": 0.001, "r²SCAN": 0.001, "PBEsol": 0.002}, "isotropic_a_MHz": {"HSE06": 4.1, "DD-PBE0": 3.51, "r²SCAN": 4.27, "PBEsol": 6.87}, "axial_b_MHz": {"HSE06": 0.41, "DD-PBE0": 0.41, "r²SCAN": 0.41, "PBEsol": 0.42}, "principal_values_in_HSE06_MHz": [4.92, 3.89, 3.48], "axis_of_b_in_HSE06": "0.78 -0.28 -0.55", "quadrupole_coupling_eQVzz/h_MHz": {"HSE06": -4.63, "DD-PBE0": -4.67, "r²SCAN": -4.42, "PBEsol": -4.48}, "η_in_HSE06": 0.82}, {"nucleus": "¹⁷O", "count": 3, "place_Å": "3.93 1.43 -1.70", "from_the_nearest_atom_with_the_most_spin_Å": 4.2, "neighbours": "4 Al at 1.81 to 2.02 Å", "spin_on_each_atom": {"HSE06": 0.003, "DD-PBE0": 0.003, "r²SCAN": 0.003, "PBEsol": 0.003}, "spin_in_its_sphere_in_HSE06": {"p": 0.002}, "isotropic_a_MHz": {"HSE06": -3.82, "DD-PBE0": -3.62, "r²SCAN": -4.27, "PBEsol": -5.16}, "core's_part_of_a_in_HSE06_MHz": 0.22, "axial_b_MHz": {"HSE06": -0.46, "DD-PBE0": -0.46, "r²SCAN": -0.49, "PBEsol": -0.47}, "principal_values_in_HSE06_MHz": [-4.74, -3.37, -3.34], "axis_of_b_in_HSE06": "0.82 0.57 -0.03", "quadrupole_coupling_eQVzz/h_MHz": {"HSE06": 2.16, "DD-PBE0": 2.16, "r²SCAN": 2.04, "PBEsol": 2.01}, "η_in_HSE06": 0.98}, {"nucleus": "¹⁷O", "count": 3, "place_Å": "-1.85 0.02 0.54", "from_the_nearest_atom_with_the_most_spin_Å": 2.63, "neighbours": "2 Al at 1.78 to 1.79 Å and 1 Zr at 2.02 Å", "spin_on_each_atom": {"HSE06": 0.019, "DD-PBE0": 0.018, "r²SCAN": 0.019, "PBEsol": 0.022}, "spin_in_its_sphere_in_HSE06": {"p": 0.007}, "isotropic_a_MHz": {"HSE06": 0.63, "DD-PBE0": 0.68, "r²SCAN": -1.1, "PBEsol": 0.26}, "core's_part_of_a_in_HSE06_MHz": 1.44, "axial_b_MHz": {"HSE06": -2.59, "DD-PBE0": -2.51, "r²SCAN": -2.67, "PBEsol": -2.88}, "principal_values_in_HSE06_MHz": [-4.55, 3.36, 3.07], "axis_of_b_in_HSE06": "-0.38 0.08 0.92", "quadrupole_coupling_eQVzz/h_MHz": {"HSE06": -3.62, "DD-PBE0": -3.66, "r²SCAN": -3.52, "PBEsol": -3.36}, "η_in_HSE06": 0.47}], "agreement_between_methods": {"about": "Each is against HSE06. The overlap is 1 − Σ|s − s′|/Σ(|s| + |s′|) over all atoms, and is 1 where their spins are the same. The counts and the mean are over the shells above that have a principal value of 5 MHz or more in HSE06, and the mean is of the changes' sizes, in the principal value whose axis lies nearest to that of HSE06's largest.", "DD-PBE0": {"overlap_of_the_atoms'_spins": 0.99, "shells_with_the_same_sign_of_a": "5 of 5", "same_strongest_shell": true, "mean_change_in_the_largest_principal_value_percent": 4}, "r²SCAN": {"overlap_of_the_atoms'_spins": 0.99, "shells_with_the_same_sign_of_a": "5 of 5", "same_strongest_shell": true, "mean_change_in_the_largest_principal_value_percent": 5}, "PBEsol": {"overlap_of_the_atoms'_spins": 0.96, "shells_with_the_same_sign_of_a": "5 of 5", "same_strongest_shell": true, "mean_change_in_the_largest_principal_value_percent": 14}}, "host_crystal": {"space_group": "R-3c", "primitive_cell_Å": ["-4.7596 0.0000 0.0000", "2.3798 -4.1219 0.0000", "-2.3798 1.3740 4.3321"], "supercell_matrix": [[-2, -3, -1], [0, 2, -1], [3, 0, -1]], "nearest_image_Å": 12.7}, "run_times": ["a rough start in PBEsol or PBEsol+U, an HSE06 relaxation, and the couplings in HSE06 and then in the three other methods, in VASP (190 atoms): 7,332 s on 16 vCPUs (AMD EPYC)."]}